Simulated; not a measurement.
{"formula": "C18H14AuCl2PS", "space_group": "P-1", "property": "spin–orbit splittings at the band edges", "method": {"name": "r²SCAN with spin–orbit coupling", "program": "dft", "known_error": "In our tests on 11 semiconductors with no atom heavier than tellurium, r²SCAN's split-off energies were typically 5% under the measured ones (in Carrier and Wei, arXiv:cond-mat/0403409), while its gaps are usually too narrow, and its spin splittings have had only one test against measurement (Sakano et al., arXiv:1205.3005)."}, "notes": ["The bands, and so the gap, were made self-consistent with spin–orbit coupling, with no atom moved.", "The crystal has an inversion, which with time reversal keeps every level twofold, so no band's spins are split.", "Coordinates of k are in the reciprocal axes of the conventional cell.", "The remaining notes are on the crystal's structure and ground state.", "In a crystal of molecules, the gap in r²SCAN+rVV10 was typically 35 to 45% narrower than by G₀W₀ in our tests."], "values": {"r²SCAN_gap_without_the_coupling_eV": 2.7, "r²SCAN_gap_with_the_coupling_eV": 2.72, "valence_top_at": "Γ", "conduction_bottom_at": "near k = (0.21, 0.17, 0.29)", "valence_spin_splitting_meV": 0, "valence_spin_splitting_coefficient_α_eV_Å": 0, "conduction_spin_splitting_meV": 0, "conduction_spin_splitting_coefficient_α_eV_Å": 0}, "structure": {"cell": {"a": 7.953, "b": 9.09, "c": 12.416, "alpha": 98.8, "beta": 102.9, "gamma": 89.2}, "sites": [["Au", "2i", 0.1464, 0.1403, 0.1863], ["C", "2i", 0.1125, 0.3384, 0.6122], ["C", "2i", 0.1202, 0.2735, 0.7081], ["C", "2i", 0.119, 0.8087, 0.1605], ["C", "2i", 0.131, 0.6602, 0.1136], ["C", "2i", 0.1684, 0.9264, 0.1118], ["C", "2i", 0.1917, 0.628, 0.0164], ["C", "2i", 0.2115, 0.8639, 0.4072], ["C", "2i", 0.2303, 0.8916, 0.015], ["C", "2i", 0.2352, 0.9879, 0.4907], ["C", "2i", 0.2394, 0.441, 0.6107], ["C", "2i", 0.2407, 0.7432, 0.9675], ["C", "2i", 0.2563, 0.3098, 0.8018], ["C", "2i", 0.3157, 0.7395, 0.4198], ["C", "2i", 0.3599, 0.9863, 0.5886], ["C", "2i", 0.3732, 0.4788, 0.7041], ["C", "2i", 0.3819, 0.4127, 0.7993], ["C", "2i", 0.4392, 0.7389, 0.5182], ["C", "2i", 0.4592, 0.8611, 0.6028], ["P", "2i", 0.0406, 0.858, 0.2846], ["H", "2i", 0.0079, 0.3106, 0.5392], ["H", "2i", 0.0934, 0.5708, 0.1527], ["H", "2i", 0.157, 0.0851, 0.4782], ["H", "2i", 0.2001, 0.513, 0.9794], ["H", "2i", 0.2317, 0.4914, 0.5362], ["H", "2i", 0.263, 0.2585, 0.8761], ["H", "2i", 0.2701, 0.979, 0.9753], ["H", "2i", 0.2874, 0.7188, 0.8911], ["H", "2i", 0.299, 0.6436, 0.3542], ["H", "2i", 0.3796, 0.083, 0.6534], ["H", "2i", 0.4719, 0.56, 0.7042], ["H", "2i", 0.487, 0.4423, 0.8716], ["H", "2i", 0.4461, 0.1414, 0.3199], ["H", "2i", 0.5218, 0.644, 0.5294], ["S", "2i", 0.0603, 0.9363, 0.7278], ["Cl", "2i", 0.1281, 0.3801, 0.2919], ["Cl", "2i", 0.342, 0.2354, 0.0989]], "relaxed_in": "r²SCAN+rVV10", "starting_structure": "a measured one from the Crystallography Open Database"}, "ground_state": {"method": "r²SCAN+rVV10", "program": "dft", "energy_above_hull_meV_per_atom": 168, "magnetic_order": "none"}, "notes_on_the_results": {"notes": ["Without the coupling, neither edge is a threefold level that lies clear of the other bands, so no split-off energy is given."]}, "run_times": {"this_property": ["r²SCAN single point, 2 runs (74 atoms): 12 s (12 k-points) and 54 s (48 k-points) on 16 vCPUs (Intel Xeon).", "r²SCAN single point with band energies, 3 runs (74 atoms, 12 k-points): from 9 s (bands at 15 k-points) to 30 s (bands at 83 k-points) on 16 vCPUs, summing to 57 s.", "r²SCAN+SOC single point with band energies (74 atoms, 12 k-points, with a search for the band edges over many further k-points): 61 s on 16 vCPUs (Intel Xeon).", "Together these used 49 vCPU-minutes."]}}